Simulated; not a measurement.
{"formula": "Sb4AsTe7", "space_group": "P-3m1", "property": "relaxed structure and formation energy", "method": {"name": "r²SCAN+rVV10", "program": "dft", "known_error": "On layered crystals in our tests, it missed measured formation enthalpies by 0.08 eV per atom and volumes by 1.9% on average. Its competing phases and elements may have used any of our builds. Put on one zero, their energies agreed within 0.13 meV per atom in nine of ten, but about one magnetic run in fifty ended in another state."}, "notes": ["A learned potential took the relaxation's first steps, and DFT finished it. No distortion of lower symmetry was looked for, except any that an order of spins or orbitals brings, so the crystal may be unstable against one.", "The values with spin–orbit coupling rest on a further run, with no atom moved. All the others leave it out.", "The hull is built from a list of measured and predicted phases of these elements, in the same method. Most of those were relaxed by a learned potential and then loosely by DFT, which in a few left the potential's cell as it was.", "The states at the Fermi level are averaged over about 0.1 eV.", "A label such as Sb1 counts that element's sites, in the structure's order.", "The formation energy is relative to rhombohedral Sb, grey As and trigonal Te.", "Our list of phases has no other structure of this formula, so none was compared."], "caution": "Some of these results are doubtful; see the notes after them.", "structure": {"cell": {"a": 4.329, "c": 23.265}, "sites": [["Sb", "2d", "1/3", "2/3", 0.1508], ["Sb", "2d", "1/3", "2/3", 0.4162], ["As", "1a", 0, 0, 0], ["Te", "1b", 0, 0, 0.5], ["Te", "2c", 0, 0, 0.2215], ["Te", "2d", "1/3", "2/3", 0.6561], ["Te", "2d", "1/3", "2/3", 0.9322]], "relaxed_in": "r²SCAN+rVV10", "before_relaxation": {"source": "a calculated one from the Alexandria database", "space_group": "P-3m1", "cell": {"a": 4.392, "c": 23.405}, "sites": [["Sb", "2d", "1/3", "2/3", 0.1515], ["Sb", "2d", "1/3", "2/3", 0.4163], ["As", "1a", 0, 0, 0], ["Te", "1b", 0, 0, 0.5], ["Te", "2c", 0, 0, 0.2213], ["Te", "2d", "1/3", "2/3", 0.6555], ["Te", "2d", "1/3", "2/3", 0.9329]]}}, "values": {"formation_energy_eV_per_atom": -0.061, "energy_above_hull_meV_per_atom": 47, "cohesive_energy_eV_per_atom": 2.71, "band_gap_eV": 0.0, "states_at_fermi_level_per_eV_per_atom": 0.41, "unenhanced_sommerfeld_coefficient_mJ_per_K2_per_mol_of_atoms": 0.96, "density_g_per_cm3": 6.4, "volume_Å3_per_atom": 31.46, "magnetic_order": "none", "formation_energy_with_spin_orbit_eV_per_atom": -0.056, "band_gap_with_spin_orbit_eV": 0.0, "states_at_fermi_level_with_spin_orbit_per_eV_per_atom": 0.38, "dimensions_of_bonding": 2, "is_polar": false, "nearest_neighbours_Å": {"As–Te": 2.96, "Sb–Te": 2.99}, "neighbours": {"Sb1 and Sb2": "6 Te at 2.99 to 3.17 Å [SbTe₆ octahedron, angles 86 to 93°]", "As": "6 Te at 2.96 Å", "Te1": "6 Sb at 3.17 Å", "Te2 and Te3": "3 Sb at 2.99 to 3.01 Å", "Te4": "3 As at 2.96 Å and 3 Sb at 3.16 Å"}, "lowest_mixture_of_other_formulas": [{"formula": "Sb2Te3", "space_group": "R-3m", "share_of_atoms": 0.833, "formation_energy_eV_per_atom": -0.128, "structure_is_from": "the Materials Project"}, {"formula": "As2Te3", "space_group": "C2/m", "share_of_atoms": 0.139, "formation_energy_eV_per_atom": -0.007, "structure_is_from": "the Materials Project"}, {"formula": "As", "share_of_atoms": 0.028}], "energy_above_that_mixture_meV_per_atom": 47}, "notes_on_the_results": {"notes": ["In a separate calculation of its elastic constants at 0 K, a strain lowered the structure's energy, so it came out mechanically unstable. These values are for it undistorted.", "Through its 3 As, Te4 shares edges with 3 Te, and corners with 9 Te (Te–As–Te 94 to 180°). That count leaves out Sb.", "The strongest bonds, judged by their lengths, form layers, and the shortest contact between those is Te–Te at 3.79 Å.", "No lower state came from starting with parallel or opposed spins."]}, "run_times": {"relaxation_and_ground_state": ["The learned potential PET-MAD, first guess at the structure, which DFT may not use (12 atoms): 10 s on 4 vCPUs (AMD EPYC).", "r²SCAN+rVV10 single point, 8 runs: from 10 s (12 atoms, 27 k-points, spin-polarised) to 60 s (24 atoms, 64 k-points, spin-polarised, light settings) on 4 vCPUs, summing to 3.4 min.", "r²SCAN+rVV10 relaxation, 2 runs (12 atoms): 27 s (144 k-points, 6 steps) and 41 s (288 k-points, 5 steps) on 4 vCPUs (Intel Xeon 6975P-C).", "r²SCAN+rVV10 single point with band energies (12 atoms, 162 k-points, bands at 77 k-points): 23 s on 4 vCPUs (AMD EPYC).", "r²SCAN+rVV10 single point with density of states (12 atoms, 98 k-points, 784-point k-mesh for the density of states): 17 s on 4 vCPUs (AMD EPYC).", "r²SCAN+rVV10+SOC single point with density of states (12 atoms, 98 k-points, 784-point k-mesh for the density of states): 38 s on 16 vCPUs (Intel Xeon).", "Together these used 32 vCPU-minutes."]}}